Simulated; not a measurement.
{"defect": "interstitial Cu", "place": "2.7 Å into the Si from interface 1, Si(001) under SiO₂", "stack": "SiO₂ on Si(001) (model 2)", "series": ["an interstitial at one place by the interface (at atom O238) in a stack of SiO₂ on Si(001) (model 2), by its element"], "model": "The clean cell has 257 atoms and is 12.2 × 12.2 Å in the plane. It repeats 18 Å of Si and 12 Å of amorphous SiO₂, with no vacuum. In the plane the Si has r²SCAN's lattice constant (a = 5.444 Å). The film is one small, fully bonded network of about 2.2 g/cm³, which stands in for the glass. The channel's atoms with one, two and three bonds to O number 5, 4 and 3 at interface 1, and 3, 4 and 5 at interface 2. The cell is one of 48 networks that were annealed by switching bonds under a model of springs, with six H atoms on chosen sorts of site. The learned potential PET-MAD relaxed the lowest, and r²SCAN chose among eight for a low energy, a clean gap, a small field in the channel and a usual density. The cell was aged until 47 anneals and pushes with PET-MAD proposed nothing that r²SCAN put 0.01 eV lower. r²SCAN then relaxed its atoms and its period. A real interface has many local structures, and this is only one.", "method": "Plane-wave PAW DFT in our DFT code, with waves that fade out about a cutoff of 510 eV and end at 561, the one k-point (¼, ¼, ¼) and 0.01 eV of Gaussian smearing. The meta-GGA r²SCAN and the screened hybrid HSE06 each relaxed all the atoms, at a fixed lattice. The learned potential PET-MAD, which knows no charge, relaxed 74 starts near this site and proposed 32 forms. Rough neutral single points, and then the relaxed states' orbitals, suggested which charges could be stable with the Fermi level between about -1.6 and 2.7 eV on HSE06's scale below. No charge past ±4 was tried, nor past ±2 in a cell that differs from the clean one only by an O atom or an added H. r²SCAN relaxed the likeliest forms, and some that were built by rule, with the charge +1, 0 or −1. In each charge that it held, it also relaxed any new form among the lowest two that another learned potential found from those forms and 32 or more distortions. That search had two rounds, whose starts and forms are counted together, repeats included. The second had more and other distortions, and handed up to twice as many forms to r²SCAN. HSE06 relaxed the lowest of them and further starts, with the charge +1, 0 or −1. Each charge's lowest state was then solved again, in every functional, with a free spin and a search for lower electronic states. A charge counts only if it stays at the defect. Its periodic images are removed by this study's own solution of Komsa and Pasquarello's model, with a Gaussian charge and a fitted dipole between layers of calculated permittivity, lined up at the far atoms. As a check, HSE06 relaxed each state again in a cell of twice the area, without that search. A layer's band edges are calculated apart, in the same functional on a k-mesh, and lined up by the potential at its inner atoms. They are the bulk material's, and lack a thin layer's confinement, though a monolayer's are those of the lone sheet. A crystal's have r²SCAN's shift from spin–orbit coupling, which nothing else has, and a glass's lie in the tails of its bands. No energy has vibrations or temperature.", "known_errors": "Against 10 measured levels of dangling bonds at Si and SiC under SiO₂, HSE06 was 0.58 eV off on average (28% of the gap). That failed our check, as it did no better between like cases than predicting no change. On Si its +1/0 levels were on average 0.31 eV too low (28%), and its 0/−1 levels 0.13 eV too high (12%). On SiC those of a C adatom over a second-layer C, which may not be the measured centre, were 2.01 eV too high (62%). Against 46 measured levels of main-group defects in bulk crystals, placed in the middle of such stacks' channels, HSE06 gave a value for 43, and was 0.13 eV off on average (7% of the gap). That missed our marks, but beat predicting no change between like cases. Against 24 measured levels of transition metals placed likewise, HSE06 was 0.18 eV off on average (13% of the gap). That passed our check. Against 9 measured levels in insulators, which are less surely assigned, HSE06 gave a value for 7, and was 0.54 eV off on average (8% of the insulator's calculated gap), mostly too low. That missed our marks, but beat predicting no change between like cases. Against 36 measured valence offsets at insulators, HSE06 was 0.73 eV off on average (36% of their size), mostly too low. That missed our marks, but beat predicting no change between like cases. HSE06's isotropic hyperfine couplings were a median of 22% from 9 measured ones. That missed our marks, but beat predicting no change between like cases. This stack's HSE06 barrier for holes from Si into amorphous SiO₂, as a mean over its interfaces, is 0.73 eV (16%) under the median of 4 laboratories' measurements. This stack's HSE06 barrier for electrons from the valence edge of Si into amorphous SiO₂, as a mean over its interfaces, is 0.51 eV (12%) under the median of 2 laboratories' measurements. A 4×4 k-mesh moved r²SCAN's formation energies of seven defects by up to 0.03 eV (about 1%) in a stack on Si that is 12 Å wide, and a Si vacancy's by 0.18 eV (about 5%) in one of 11 Å. The search for forms had one round unless the method says two, and it can miss a lower one, above all in a glass. After one round, a harder search put some charge over 0.1 eV lower in r²SCAN in 18 of 70 random defects, by 0.55 eV on average (19% of those formation energies) and up to 1.3. After two, a third round did so in 8 of 50 others, by 0.47 eV on average (23% of those formation energies) and up to 1.0. A state with fewer than two unpaired electrons had our DFT code's light search for lower electronic states, and its standard one lowered none of 180 such states. In 139 defects, VASP's r²SCAN levels on the same structures differed by 0.02 eV on average (0.8% of the first layer's HSE06 gap).", "notes": ["In HSE06 these atoms have left their sites in the clean stack, by up to 1.7 Å: in charge −1, O256. The energies and levels of such a charge include that rearrangement.", "In charge 0 the atoms ended in different forms in HSE06 and r²SCAN, so part of their difference is one of structure.", "In charge −1 it lies 1.4 Å into the Si from interface 1, Si(001) under SiO₂."], "conventions": "Edges, levels and orbitals count from each functional's own valence edge of Si, where that layer comes nearest to the defect. A formation energy has the Fermi level there, and exchanges atoms with fcc Cu. A solid element has its r²SCAN structure, a dense k-mesh, and no spin unless it's Cr, Mn, Fe, Co or Ni. A hybrid's energy for a metal is a doubtful zero, as the program often warned there of an unstable state, and its search lowered Co and Ni by 0.1 to 0.3 eV an atom. Atoms keep their numbers in the clean stack. The near atoms' places count from the defect's centre, with z across the layers. Each is at its periodic image nearest that, so a bond may cross the cell's edge. An IAO charge is an atom's charge in our DFT code's intrinsic atomic orbitals. A distortion includes any shift of whole layers against each other, which so small a cell can exaggerate.", "band_edges_eV": {"HSE06": {"Si": {"valence": 0.0, "conduction": 1.13}, "amorphous SiO₂": {"valence": -3.76, "conduction": 3.71}}, "HISS": {"Si": {"valence": 0.0, "conduction": 1.41}, "amorphous SiO₂": {"valence": -4.24, "conduction": 4.31}}, "TASK": {"Si": {"valence": 0.0, "conduction": 1.0}, "amorphous SiO₂": {"valence": -3.48, "conduction": 5.02}}, "r²SCAN": {"Si": {"valence": 0.0, "conduction": 0.76}, "amorphous SiO₂": {"valence": -3.16, "conduction": 3.2}}, "G₀W₀ from HSE06, in the bulk crystal, on HSE06's scale, with no like correction to the defect's levels": {"known_error": "G₀W₀'s edges aren't shown to be better than the hybrids'. It has no vertex terms or vibrations, its gap of Si is 1.41 eV, or 26% over the 1.12 measured at room temperature, and a start from r²SCAN made seven crystals' gaps 6 to 15% narrower.", "Si": {"valence": -0.55, "conduction": 0.86}}}, "lowest held charges as the Fermi level rises through the gap of Si": {"HSE06": ["+1", "−1"], "HISS": ["+1", "−1"], "TASK": ["+1", "−1"], "r²SCAN": ["+1", "−1"]}, "charge_transition_levels": [{"charges": "+1/0", "eV": {"HSE06": 1.11, "HISS": 1.41, "TASK": 0.89, "r²SCAN": 0.91}, "against Si": {"in the gap": ["HSE06", "TASK"], "over the conduction edge": ["HISS", "r²SCAN"]}, "in_HSE06": {"both_charges_can_be_the_lowest": false, "mass_weighted_distortion_angstrom_root_u": 1.9, "note": "The two charges differ in their bonds, so the distortion and any relaxation energy include that rebonding, which may have a barrier.", "from the edges of Si, eV": {"over_valence": 1.11, "under_conduction": 0.02}, "from the edges of amorphous SiO₂, eV": {"over_valence": 4.87, "under_conduction": 2.61}, "at the fixed atoms of charge 0": {"vertical_level_eV": 0.95, "relaxation_energy_eV": 0.16}, "eV in a cell of twice the area": 1.13}}, {"charges": "+1/−1", "eV": {"HSE06": 0.96, "HISS": 1.12, "TASK": 0.77, "r²SCAN": 0.7}, "against Si": {"in the gap": ["HSE06", "HISS", "TASK", "r²SCAN"]}, "in_HSE06": {"both_charges_can_be_the_lowest": true, "mass_weighted_distortion_angstrom_root_u": 23.0, "note": "The two charges differ in their bonds, so the distortion and any relaxation energy include that rebonding, which may have a barrier.", "from the edges of Si, eV": {"over_valence": 0.96, "under_conduction": 0.17}, "from the edges of amorphous SiO₂, eV": {"over_valence": 4.71, "under_conduction": 2.76}, "eV in a cell of twice the area": 0.89}}, {"charges": "0/−1", "eV": {"HSE06": 0.8, "HISS": 0.82, "TASK": 0.65, "r²SCAN": 0.5}, "against Si": {"in the gap": ["HSE06", "HISS", "TASK", "r²SCAN"]}, "in_HSE06": {"both_charges_can_be_the_lowest": false, "mass_weighted_distortion_angstrom_root_u": 23.4, "note": "The two charges differ in their bonds, so the distortion and any relaxation energy include that rebonding, which may have a barrier.", "from the edges of Si, eV": {"over_valence": 0.8, "under_conduction": 0.32}, "from the edges of amorphous SiO₂, eV": {"over_valence": 4.56, "under_conduction": 2.91}, "at the fixed atoms of charge −1": {"vertical_level_eV": 0.02, "relaxation_energy_eV": 0.78}, "eV in a cell of twice the area": 0.66}}], "U = E(q+1) + E(q−1) − 2E(q), in eV, by q": {"0": {"HSE06": -0.3, "HISS": -0.58, "TASK": -0.24, "r²SCAN": -0.41}}, "charge_states": [{"charge": "+1", "formation_energy_eV": {"HSE06": 0.77, "HISS": 0.65, "r²SCAN": 1.04}, "in_HSE06": {"net_spin_moment_mu_B": 0, "atoms": [{"atom": "Cu258", "bonds_angstrom": {"Si118": 2.383, "O256": 2.398, "Si166": 2.401, "Si119": 2.406, "Si109": 2.406, "Si106": 2.438, "Si98": 2.711}, "iao_charge": 0.77}], "new_bonds_angstrom": {"Si98–Cu258": 2.71, "Si106–Cu258": 2.44, "Si109–Cu258": 2.41, "Si118–Cu258": 2.38, "Si119–Cu258": 2.41, "Si166–Cu258": 2.4, "O256–Cu258": 2.4}, "largest_move_of_a_host_atom_angstrom": {"within 5 Å": 0.21, "beyond": 0.09}, "included_correction_for_periodic_images_eV": 0.06, "near_atoms_angstrom": {"Cu258": [-0.03, 0.04, 0.03], "Si119": [2.26, -0.67, 0.1], "Si118": [-1.44, -1.88, 0.16], "Si109": [1.58, 1.22, -1.31], "Si166": [0.59, -1.71, 1.55], "Si106": [-2.12, -0.01, -1.22], "O256": [-0.84, 2.22, 0.64], "Si98": [-0.28, 0.58, -2.61], "Si120": [0.67, 2.88, 0.12], "Si115": [-2.45, 1.93, 0.08], "O183": [0.35, -0.96, 3.0], "Si110": [2.82, -2.47, -1.26], "Si108": [-0.9, -3.76, -1.12], "Si99": [0.93, -3.12, -2.49], "Si89": [0.34, -1.3, -3.88], "O238": [3.34, 1.62, 1.9], "Si128": [4.04, 0.26, 1.28]}}, "change of HSE06's formation energy in a cell of twice the area, eV": -0.01, "higher_forms_without_the_electronic_search": {"r²SCAN": [{"eV_higher": 0.29, "net_spin_moment_mu_B": 0, "new_bonds_angstrom": {"Si110–Cu258": 2.67, "Si112–Cu258": 2.34, "Si119–Cu258": 2.31, "Si123–Cu258": 2.47, "Si128–Cu258": 2.63, "Si131–Cu258": 2.55, "Si147–Cu258": 2.52, "Si166–Cu258": 2.54}}, {"eV_higher": 0.51, "net_spin_moment_mu_B": 0, "new_bonds_angstrom": {"O183–Cu258": 1.9, "O256–Cu258": 1.88}}, {"eV_higher": 0.79, "net_spin_moment_mu_B": 0, "new_bonds_angstrom": {"Si119–Cu258": 2.76, "O183–Cu258": 1.9, "O238–Cu258": 1.9}}, {"eV_higher": 0.84, "net_spin_moment_mu_B": 0, "new_bonds_angstrom": {"O207–Cu258": 1.95, "O238–Cu258": 1.92}}, {"eV_higher": 0.97, "net_spin_moment_mu_B": 0, "new_bonds_angstrom": {"Si105–O256": 1.64, "Si115–Cu258": 2.36, "Si120–Cu258": 2.33, "O215–Cu258": 2.22}, "broken_bonds_angstrom": {"Si105–Si115": 3.09, "Si120–O256": 3.28}}, {"eV_higher": 1.23, "net_spin_moment_mu_B": 0, "new_bonds_angstrom": {"Si120–Cu258": 2.26, "O215–Cu258": 1.99, "O256–Cu258": 1.77}, "broken_bonds_angstrom": {"Si120–O256": 3.22}}]}}, {"charge": "0", "formation_energy_eV": {"HSE06": 1.87, "HISS": 2.06, "r²SCAN": 1.95}, "in_HSE06": {"net_spin_moment_mu_B": 1, "atoms": [{"atom": "Cu258", "bonds_angstrom": {"Si109": 2.363, "Si119": 2.368, "Si118": 2.369, "Si166": 2.379, "Si106": 2.41, "Si98": 2.672}, "iao_charge": 0.71}], "new_bonds_angstrom": {"Si98–Cu258": 2.67, "Si106–Cu258": 2.41, "Si109–Cu258": 2.36, "Si118–Cu258": 2.37, "Si119–Cu258": 2.37, "Si166–Cu258": 2.38}, "largest_move_of_a_host_atom_angstrom": {"within 5 Å": 0.13, "beyond": 0.12}, "hirshfeld_spins": {"Si120": 0.11, "Cu258": 0.1, "Si115": 0.06, "Si109": 0.06}, "hyperfine_couplings_MHz": [{"atom": "Cu258", "isotope": "Cu-63", "isotropic": 679.8, "principal_values": [660.9, 664.2, 714.3]}, {"atom": "O256", "isotope": "O-17", "isotropic": -142.0, "principal_values": [-148.7, -139.4, -137.9]}, {"atom": "Si91", "isotope": "Si-29", "isotropic": -87.8, "principal_values": [-97.2, -83.7, -82.4]}, {"atom": "Si120", "isotope": "Si-29", "isotropic": -51.7, "principal_values": [-65.7, -45.6, -43.7]}], "localised_orbitals": [{"eV": 1.03, "spin": "up", "filling": 1.0, "share_on_the_near_atoms": 0.54, "largest_shares": {"Cu258": 0.11, "Si120": 0.1, "O256": 0.06, "Si115": 0.05}}], "included_correction_for_periodic_images_eV": 0.0, "near_atoms_angstrom": {"Cu258": [0.0, 0.0, 0.0], "Si109": [1.56, 1.26, -1.26], "Si119": [2.27, -0.68, 0.08], "Si118": [-1.43, -1.88, 0.16], "Si166": [0.59, -1.72, 1.54], "Si106": [-2.11, 0.05, -1.17], "Si98": [-0.27, 0.58, -2.59], "O256": [-0.98, 2.47, 0.74], "Si120": [0.61, 2.85, 0.2], "Si115": [-2.48, 1.98, 0.12], "O183": [0.37, -1.0, 3.01], "Si110": [2.84, -2.48, -1.26], "Si108": [-0.9, -3.76, -1.11], "Si89": [0.34, -1.29, -3.87], "Si99": [0.93, -3.12, -2.49], "O238": [3.34, 1.62, 1.9], "Si128": [4.02, 0.26, 1.26]}}, "change of HSE06's formation energy in a cell of twice the area, eV": 0.01, "higher_forms_without_the_electronic_search": {"HSE06": [{"eV_higher": 0.04, "net_spin_moment_mu_B": 1, "new_bonds_angstrom": {"Si105–O256": 1.63, "Si115–Cu258": 2.32, "Si120–Cu258": 2.33}, "broken_bonds_angstrom": {"Si105–Si115": 3.09, "Si120–O256": 3.32}}, {"eV_higher": 0.17, "net_spin_moment_mu_B": 1, "new_bonds_angstrom": {"Si120–Cu258": 2.25, "O215–Cu258": 2.09, "O256–Cu258": 1.79}, "broken_bonds_angstrom": {"Si120–O256": 3.38}}], "r²SCAN": [{"eV_higher": 0.08, "net_spin_moment_mu_B": 1, "new_bonds_angstrom": {"Si120–Cu258": 2.21, "O215–Cu258": 2.09, "O256–Cu258": 1.8}, "broken_bonds_angstrom": {"Si120–O256": 3.41}}, {"eV_higher": 0.34, "net_spin_moment_mu_B": 1, "new_bonds_angstrom": {"Si119–Cu258": 2.46, "Si120–Cu258": 2.37, "O183–Cu258": 2.2}}, {"eV_higher": 0.37, "net_spin_moment_mu_B": 1, "new_bonds_angstrom": {"O183–Cu258": 1.97, "O256–Cu258": 1.94}}, {"eV_higher": 2.43, "net_spin_moment_mu_B": 1, "new_bonds_angstrom": {"Si5–Cu258": 2.28, "O226–Cu258": 1.9, "O238–Cu258": 1.75}, "broken_bonds_angstrom": {"Si5–O238": 3.37}}]}}, {"charge": "−1", "formation_energy_eV": {"HSE06": 2.68, "HISS": 2.88, "r²SCAN": 2.45}, "in_HSE06": {"net_spin_moment_mu_B": 0, "atoms": [{"atom": "Cu258", "bonds_angstrom": {"O256": 1.817, "Si120": 2.145}, "bond_angles_degrees": [155.1], "iao_charge": 0.55}, {"atom": "Si120", "bonds_angstrom": {"Cu258": 2.145, "Si5": 2.289, "Si109": 2.307, "Si107": 2.326}, "bond_angles_degrees": [102.3, 103.1, 106.8, 111.3, 114.7, 117.3], "iao_charge": -0.45, "iao_charge_in_the_clean_stack": 0.48}, {"atom": "O256", "bonds_angstrom": {"Si115": 1.606, "Cu258": 1.817}, "bond_angles_degrees": [104.6], "iao_charge": -1.01, "iao_charge_in_the_clean_stack": -0.87}], "new_bonds_angstrom": {"Si120–Cu258": 2.15, "O256–Cu258": 1.82}, "broken_bonds_angstrom": {"Si120–O256": 3.87}, "largest_move_of_a_host_atom_angstrom": {"within 5 Å": 1.74, "beyond": 0.29}, "included_correction_for_periodic_images_eV": 0.08, "near_atoms_angstrom": {"Si119": [2.11, -0.61, 0.08], "Si166": [0.51, -1.63, 1.47], "Si118": [-1.43, -1.81, 0.15], "Si109": [1.58, 1.23, -1.28], "Si106": [-2.08, 0.02, -1.16], "Si98": [-0.28, 0.62, -2.55], "Cu258": [-0.45, 2.29, 1.35], "O183": [0.35, -0.89, 2.95], "O256": [-2.11, 1.66, 1.72], "Si120": [1.12, 3.03, 0.09], "Si115": [-2.87, 1.69, 0.31], "Si110": [2.83, -2.4, -1.24], "Si108": [-0.9, -3.73, -1.09], "Si89": [0.34, -1.25, -3.85], "Si99": [0.95, -3.09, -2.48], "Si128": [3.91, 0.22, 1.26], "O238": [3.49, 1.68, 1.9], "Si5": [3.01, 3.15, 1.37], "Si107": [0.46, 4.96, -1.03]}}, "change of HSE06's formation energy in a cell of twice the area, eV": -0.14, "higher_forms_without_the_electronic_search": {"HSE06": [{"eV_higher": 0.06, "net_spin_moment_mu_B": 0, "new_bonds_angstrom": {"Si105–O256": 1.62, "Si115–Cu258": 2.25, "Si120–Cu258": 2.29}, "broken_bonds_angstrom": {"Si105–Si115": 3.12, "Si120–O256": 3.37}}], "r²SCAN": [{"eV_higher": 0.1, "net_spin_moment_mu_B": 0, "new_bonds_angstrom": {"Si105–O256": 1.62, "Si115–Cu258": 2.23, "Si120–Cu258": 2.27}, "broken_bonds_angstrom": {"Si105–Si115": 3.13, "Si120–O256": 3.37}}, {"eV_higher": 0.59, "net_spin_moment_mu_B": 0, "new_bonds_angstrom": {"Si119–Cu258": 2.64, "Si120–Cu258": 2.3, "O183–Cu258": 2.14}}, {"eV_higher": 0.64, "net_spin_moment_mu_B": 0, "new_bonds_angstrom": {"Si120–Cu258": 2.19, "Si133–O256": 1.66, "O215–Cu258": 1.85, "O256–Cu258": 2.22}, "broken_bonds_angstrom": {"Si120–O256": 3.39, "Si133–O215": 3.14}}]}}], "agreement_of_the_functionals": {"formation_energies_of_one_sign": "3 of 3"}, "run_times": ["r²SCAN relaxation in our DFT code (257 atoms): 65 s on 16 vCPUs (AMD EPYC).", "search of the defect's forms with the learned potential PET-MAD, 2 runs (258 atoms): 348 to 758 s each on 16 vCPUs (AMD EPYC, Intel Xeon).", "r²SCAN single point with a search for lower states in our DFT code (257 atoms): 113 s on 16 vCPUs (AMD EPYC).", "r²SCAN rough single points on the proposed forms in our DFT code, 8 runs (258 atoms): 139 to 214 s each on 16 vCPUs (AMD EPYC 9755, Intel Xeon 6975P-C).", "r²SCAN relaxation in our DFT code, 28 runs (257 to 258 atoms): 12 to 26 s each on one H100.", "relaxations with a learned potential, and not DFT, 6 runs (258 atoms): 7 to 19 s each on one shared H100.", "r²SCAN single point with a search for lower states in our DFT code, 4 runs (258 atoms): 14 to 15 s each on one H100.", "HSE06 relaxation in our DFT code (257 atoms): 22 s on one H200.", "HSE06 single point with a search for lower states in our DFT code (257 atoms): 37 s on one H200.", "HSE06 relaxation in our DFT code, 9 runs (258 to 515 atoms): 19 to 77 s each on one H100.", "HSE06 single point with a search for lower states in our DFT code, 5 runs (258 atoms): 38 to 45 s each on one H100.", "HISS single point with a search for lower states in our DFT code, 3 runs (258 atoms): 56 to 58 s each on one H100.", "HISS single point with a search for lower states in our DFT code (257 atoms): 46 s on one H200.", "TASK single point with a search for lower states in our DFT code, 3 runs (258 atoms): 14 to 18 s each on one H100.", "TASK single point with a search for lower states in our DFT code (257 atoms): 122 s on 16 vCPUs (AMD EPYC).", "HSE06 relaxation in our DFT code (514 atoms): 777 s on 60 vCPUs (Intel Xeon)."]}